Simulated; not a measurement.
{"material": "amorphous SiO₂/largely crystalline HfO₂ with an oxide layer of 75% Sr and 25% Te", "family": "dipole layers between amorphous silica and largely crystalline hafnia", "design": {"dopant": "Te", "codopant": "Sr", "share": 75}, "added_cations_1e14_per_cm2": {"Sr": 5.44, "Te": 1.81}, "method": "Learned potentials made this structure. NEP89 quenched the two films, and PET-MAD relaxed them, and then, with every mass set to 25 u, melted the middle of the stack at 5000 K, held it at 3200 K for 4.5 ps, cooled it to 1400 K in 9 ps and then to 100 K, and relaxed it. r²SCAN at 500 eV (PAW, Γ point, dipole correction) then relaxed it for up to 12 steps, towards 0.12 eV/Å. Atoms tagged 0 stayed where the potentials put them, and those tagged 2 moved as one body. The undoped stacks' and crystalline oxides' values were calculated beforehand in the DFT code, with the same PAW files. A threshold shift is the vacuum step of a blank, which is the same stack with a layer of HfO₂, less this stack's.", "check_against_measurements": "This method missed its check: for six elements, differences between mean shifts were 0.32 V off, where 0.25 was allowed and predicting no change gives 0.44. That supports a large change's direction, and not its size. The other quantities are unchecked. Measured with Sr alone, in other stacks: the most negative of five caps of unknown dose (Kirsch et al., Applied Physics Letters, 2008), whose shifts were 0.25 to 0.6 V in size (Sivasubramani et al., VLSI Symposium 2007). No measured shift was compared for Te.", "limits": "There is no silicon channel, gate metal or fixed charge, and the layer was put at the interface by hand. The potentials have no explicit long-range electrostatics. PET-MAD's energies favour large dipoles more than r²SCAN's do, so it probably exaggerates differences between layers. The slab's free faces can set its gap. The melt's height is fixed by an assumed volume for each oxide, which the added thickness mostly repeats.", "note": "This is one small glass. Its step scatters from glass to glass by 0.6 to 1.2 V, depending on the layer, so only the mean of many is a prediction. A state's shares are as the DFT code divides it among the atoms, and another division would give other shares.", "zero_of_the_shifts": "The blank only adds HfO₂ to HfO₂, which should shift nothing, yet its vacuum step lies 0.26 ± 0.05 V from that of the stack with no layer, for an unknown cause. So the zero of these shifts is unsure by about that much, and those from the blank were mostly more negative than the measured ones.", "threshold_shift_of_all_cells_V": {"mean": -1.175, "standard_error": 0.09, "cells": 128, "mean_from_the_stack_with_no_layer": -0.911}, "r2SCAN": {"vacuum_step_hafnia_less_silica_eV": 0.448, "slab_gap_eV": 2.289, "highest_filled_state_shares": {"O": 0.96, "Si": 0.0, "Hf": 0.04, "Te": 0.0, "Sr": 0.01}, "lowest_empty_state_shares": {"O": 0.47, "Si": 0.05, "Hf": 0.0, "Te": 0.47, "Sr": 0.01}, "threshold_shift_V": -1.87, "largest_force_left_eV_per_angstrom": 0.117, "dopants": {"Sr": {"effective_coordination_number": 5.1, "oxygen_bond_angstrom": 2.484, "share_of_its_oxygens_on_Si": 0.56, "share_of_its_oxygens_on_Hf": 0.52}, "Te": {"effective_coordination_number": 2.96, "oxygen_bond_angstrom": 1.864, "share_of_its_oxygens_on_Si": 0.5, "share_of_its_oxygens_on_Hf": 0.17}}, "Si_O_Si_bridges": 39, "oxygens_on_one_Si": 18, "O_O_bonds": 0}, "structure_from_the_learned_potentials": {"cell_angstrom": [10.5, 10.5, 29.0], "elements": "O O Si O O O O O O Si Si O Si Si Si O O O Si O O O Si O O O Si Si O O Si O O O Si O Si O O Si O O O O O Si O Si O Si Si O O Si Si Si O O O O O Si O O O O Si Si O O O O Hf Hf O Hf O O Hf O Hf O O Hf Hf O Hf O Hf O O O O O O Hf O O O O O Hf O Hf O O Hf Hf O O Hf O O O O O O O O O Hf O O O O Hf O O Hf Hf Hf O O Hf O Hf Hf O O O O O Hf O Te Sr O O O Sr Sr Sr O O O O O Te Sr O O Sr", "tags": "100001000111110101000100000111101001000111011101100111001001000100101010111212121111222121222211111122111121212122212122121122121111222222221122111111111111111111", "positions_angstrom": [[5.164, 4.158, 9.944], [2.27, 1.735, 8.202], [4.449, 5.534, 6.005], [8.019, 7.15, 5.012], [8.524, 3.012, 6.237], [1.149, 4.051, 9.968], [5.318, 6.712, 5.264], [0.569, 9.319, 8.452], [6.514, 10.289, 7.502], [2.866, 0.812, 9.396], [3.034, 4.949, 12.041], [4.182, 1.493, 10.034], [9.741, 1.358, 13.771], [0.4, 0.06, 11.316], [6.81, 8.898, 8.32], [10.138, 2.993, 13.67], [5.598, 1.404, 5.64], [8.346, 9.05, 8.938], [6.651, 0.181, 5.904], [6.735, 7.722, 7.21], [9.37, 0.597, 7.656], [3.005, 8.69, 13.2], [8.494, 4.187, 7.349], [1.124, 5.967, 8.128], [9.398, 8.479, 6.703], [2.342, 7.92, 6.981], [1.857, 1.486, 6.615], [1.027, 3.746, 14.173], [3.559, 3.441, 11.725], [2.476, 7.1, 15.089], [4.309, 9.54, 13.844], [7.057, 4.287, 8.05], [1.71, 4.597, 12.956], [2.818, 5.676, 5.911], [5.484, 4.293, 8.394], [4.587, 1.601, 18.284], [4.62, 2.615, 6.137], [8.17, 0.663, 5.468], [8.886, 5.684, 6.933], [10.468, 7.542, 11.726], [1.034, 9.228, 14.964], [8.945, 3.923, 11.017], [1.88, 10.378, 6.383], [4.122, 5.898, 12.712], [10.069, 0.83, 15.287], [1.278, 5.634, 9.726], [4.791, 5.529, 7.6], [1.743, 8.094, 14.068], [7.221, 9.592, 16.316], [1.972, 9.331, 7.616], [1.638, 6.504, 6.661], [0.608, 8.951, 11.288], [0.463, 0.618, 12.885], [4.768, 2.818, 10.851], [9.27, 1.555, 6.333], [6.573, 7.714, 5.59], [9.505, 0.48, 10.706], [0.367, 1.914, 6.056], [4.869, 4.063, 5.405], [8.853, 7.506, 11.954], [4.868, 2.918, 7.739], [9.285, 6.987, 6.051], [3.149, 9.836, 8.608], [6.067, 2.368, 11.629], [9.59, 3.572, 8.377], [6.321, 9.27, 5.118], [5.779, 8.875, 16.522], [9.541, 9.507, 7.959], [1.77, 0.616, 10.577], [3.066, 2.214, 5.818], [2.66, 5.866, 10.618], [0.346, 6.641, 5.66], [1.86, 8.015, 20.115], [8.02, 4.313, 19.745], [5.233, 9.695, 12.563], [3.163, 0.672, 22.45], [6.536, 1.072, 20.383], [8.412, 9.764, 21.972], [3.375, 10.367, 18.638], [6.661, 7.359, 23.985], [1.548, 6.076, 16.489], [8.573, 8.268, 18.146], [0.64, 4.729, 15.39], [1.71, 0.629, 15.29], [10.162, 5.92, 22.462], [3.158, 4.546, 23.935], [8.416, 3.255, 23.558], [2.935, 6.219, 20.423], [4.914, 8.507, 23.556], [0.756, 7.23, 13.107], [1.414, 7.036, 22.169], [4.911, 1.79, 22.165], [4.913, 7.038, 22.167], [3.16, 9.796, 23.918], [4.735, 9.816, 17.248], [8.784, 9.503, 19.846], [1.983, 2.576, 14.772], [3.292, 5.278, 16.746], [8.257, 1.247, 13.255], [10.117, 5.404, 20.29], [10.161, 7.358, 23.984], [3.162, 5.919, 22.462], [3.309, 0.843, 20.36], [4.891, 2.408, 20.102], [1.867, 0.907, 17.232], [10.114, 0.574, 20.342], [6.662, 5.922, 22.459], [0.006, 1.579, 18.69], [10.166, 2.105, 23.978], [9.299, 0.116, 17.913], [8.412, 8.51, 23.557], [3.84, 8.535, 19.617], [8.417, 4.514, 21.979], [1.416, 1.79, 22.16], [1.408, 9.761, 21.971], [6.317, 3.512, 19.21], [6.665, 9.802, 23.928], [1.602, 9.411, 18.778], [4.918, 9.762, 21.972], [10.167, 4.548, 23.936], [9.745, 6.715, 18.612], [3.162, 2.102, 23.985], [6.695, 6.033, 20.298], [3.316, 3.621, 19.73], [4.908, 4.512, 21.979], [4.912, 3.255, 23.56], [1.326, 6.373, 18.581], [6.663, 4.548, 23.93], [1.666, 4.665, 19.88], [9.259, 9.116, 16.442], [5.649, 7.53, 19.434], [10.186, 8.101, 20.161], [8.411, 7.038, 22.168], [10.164, 0.67, 22.452], [6.662, 2.108, 23.981], [1.413, 8.505, 23.556], [6.662, 0.673, 22.453], [3.165, 7.356, 23.988], [10.162, 9.8, 23.927], [8.414, 1.789, 22.165], [6.832, 8.951, 19.805], [3.588, 0.226, 14.654], [1.415, 3.254, 23.558], [1.413, 4.51, 21.977], [7.581, 7.73, 13.391], [7.663, 3.647, 12.908], [0.174, 6.514, 10.504], [5.159, 8.575, 14.964], [5.919, 8.762, 9.63], [6.983, 1.293, 17.99], [3.102, 3.046, 17.232], [4.146, 7.983, 10.986], [10.414, 7.406, 16.733], [5.788, 7.459, 17.355], [8.904, 2.65, 18.927], [8.854, 8.23, 14.625], [8.45, 5.351, 18.159], [10.112, 2.902, 10.065], [4.736, 6.128, 15.079], [7.183, 5.986, 13.888], [0.992, 3.341, 18.5], [7.083, 0.186, 11.255]]}, "structure_after_r2SCAN": {"cell_angstrom": [10.5, 10.5, 29.0], "elements": "O O Si O O O O O O Si Si O Si Si Si O O O Si O O O Si O O O Si Si O O Si O O O Si O Si O O Si O O O O O Si O Si O Si Si O O Si Si Si O O O O O Si O O O O Si Si O O O O Hf Hf O Hf O O Hf O Hf O O Hf Hf O Hf O Hf O O O O O O Hf O O O O O Hf O Hf O O Hf Hf O O Hf O O O O O O O O O Hf O O O O Hf O O Hf Hf Hf O O Hf O Hf Hf O O O O O Hf O Te Sr O O O Sr Sr Sr O O O O O Te Sr O O Sr", "tags": "100001000111110101000100000111101001000111011101100111001001000100101010111212121111222121222211111122111121212122212122121122121111222222221122111111111111111111", "positions_angstrom": [[5.156, 4.146, 9.941], [2.27, 1.735, 8.202], [4.449, 5.534, 6.005], [8.019, 7.15, 5.012], [8.524, 3.012, 6.237], [1.128, 4.043, 9.952], [5.318, 6.712, 5.264], [0.569, 9.319, 8.452], [6.514, 10.289, 7.502], [2.857, 0.79, 9.401], [2.973, 4.872, 12.048], [4.184, 1.468, 10.018], [9.723, 1.313, 13.796], [0.364, 0.046, 11.311], [6.81, 8.898, 8.32], [10.083, 2.952, 13.734], [5.598, 1.404, 5.64], [8.347, 9.045, 8.929], [6.651, 0.181, 5.904], [6.735, 7.722, 7.21], [9.37, 0.597, 7.656], [3.081, 8.554, 13.103], [8.494, 4.187, 7.349], [1.124, 5.967, 8.128], [9.398, 8.479, 6.703], [2.342, 7.92, 6.981], [1.857, 1.486, 6.615], [1.007, 3.669, 14.189], [3.458, 3.373, 11.643], [2.548, 7.01, 15.037], [4.36, 9.412, 13.79], [7.057, 4.287, 8.05], [1.646, 4.508, 12.937], [2.818, 5.676, 5.911], [5.484, 4.293, 8.394], [4.688, 1.441, 18.196], [4.62, 2.615, 6.137], [8.17, 0.663, 5.468], [8.886, 5.684, 6.933], [10.438, 7.481, 11.719], [1.094, 9.14, 14.806], [8.977, 3.684, 10.999], [1.88, 10.378, 6.383], [4.116, 5.749, 12.717], [10.102, 0.725, 15.264], [1.26, 5.622, 9.728], [4.791, 5.529, 7.6], [1.82, 7.973, 13.985], [7.257, 9.376, 16.221], [1.972, 9.331, 7.616], [1.638, 6.504, 6.661], [0.475, 8.941, 11.324], [0.438, 0.644, 12.847], [4.733, 2.801, 10.848], [9.27, 1.555, 6.333], [6.573, 7.714, 5.59], [9.486, 0.51, 10.669], [0.367, 1.914, 6.056], [4.869, 4.063, 5.405], [8.835, 7.352, 11.964], [4.868, 2.918, 7.739], [9.285, 6.987, 6.051], [3.149, 9.836, 8.608], [6.015, 2.377, 11.664], [9.59, 3.572, 8.377], [6.321, 9.27, 5.118], [5.801, 8.7, 16.467], [9.541, 9.507, 7.959], [1.742, 0.568, 10.557], [3.066, 2.214, 5.818], [2.624, 5.837, 10.645], [0.346, 6.641, 5.66], [1.924, 7.891, 20.068], [8.148, 4.112, 19.648], [5.306, 9.576, 12.523], [3.285, 0.434, 22.348], [6.684, 0.813, 20.242], [8.535, 9.526, 21.869], [3.45, 10.205, 18.552], [6.784, 7.121, 23.882], [1.643, 5.988, 16.458], [8.588, 8.064, 18.079], [0.667, 4.658, 15.406], [1.755, 0.52, 15.198], [10.285, 5.682, 22.359], [3.281, 4.308, 23.833], [8.538, 3.017, 23.455], [3.076, 6.066, 20.314], [5.036, 8.269, 23.453], [0.833, 7.117, 13.013], [1.536, 6.798, 22.067], [5.034, 1.553, 22.062], [5.036, 6.8, 22.064], [3.283, 9.558, 23.816], [4.762, 9.691, 17.113], [8.785, 9.32, 19.778], [1.978, 2.487, 14.724], [3.356, 5.124, 16.693], [8.23, 1.185, 13.293], [10.221, 5.212, 20.196], [10.284, 7.12, 23.882], [3.285, 5.681, 22.359], [3.42, 0.68, 20.264], [5.015, 2.224, 20.024], [1.946, 0.737, 17.124], [10.186, 0.362, 20.255], [6.784, 5.684, 22.356], [0.103, 1.348, 18.613], [10.289, 1.868, 23.876], [9.338, -0.074, 17.845], [8.535, 8.272, 23.454], [3.884, 8.392, 19.511], [8.54, 4.276, 21.876], [1.539, 1.552, 22.057], [1.531, 9.524, 21.869], [6.451, 3.291, 19.103], [6.787, 9.564, 23.825], [1.647, 9.301, 18.745], [5.04, 9.525, 21.87], [10.29, 4.31, 23.833], [9.824, 6.549, 18.556], [3.285, 1.864, 23.882], [6.792, 5.774, 20.202], [3.468, 3.474, 19.643], [5.031, 4.274, 21.876], [5.034, 3.017, 23.457], [1.406, 6.206, 18.521], [6.786, 4.311, 23.827], [1.796, 4.489, 19.797], [9.291, 8.934, 16.424], [5.638, 7.26, 19.439], [10.24, 7.945, 20.076], [8.534, 6.801, 22.065], [10.287, 0.433, 22.349], [6.785, 1.87, 23.878], [1.535, 8.268, 23.453], [6.785, 0.435, 22.35], [3.288, 7.118, 23.885], [10.284, 9.562, 23.824], [8.536, 1.552, 22.062], [6.871, 8.614, 19.803], [3.632, 0.125, 14.546], [1.538, 3.017, 23.455], [1.535, 4.273, 21.874], [7.622, 7.682, 13.423], [7.681, 3.615, 12.914], [0.14, 6.521, 10.44], [5.189, 8.422, 14.889], [5.921, 8.744, 9.617], [7.075, 1.168, 17.863], [3.185, 2.884, 17.193], [4.309, 7.771, 11.036], [10.535, 7.326, 16.715], [5.769, 7.294, 17.305], [9.027, 2.456, 18.822], [8.981, 7.987, 14.605], [8.577, 5.156, 18.055], [10.18, 2.791, 9.99], [4.824, 5.972, 15.093], [7.145, 5.935, 13.809], [1.122, 3.104, 18.49], [7.05, 0.208, 11.281]]}, "run_times": ["melt and quench of 2 cells with the learned potential PET-MAD, 64 runs (162 atoms): 2,706 to 5,179 s each on 4 vCPUs (AMD EPYC, Intel Xeon).", "r²SCAN relaxation, 128 runs (162 atoms): 121 to 1,333 s each on 16 vCPUs (AMD EPYC, Intel Xeon).", "HSE06 single point, 4 runs (162 atoms): 609 to 1,243 s each on 16 vCPUs (AMD EPYC, Intel Xeon)."]}